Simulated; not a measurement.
{"title": "Dissociative adsorption, on bare Ni(111): TiCl₄ dissociates at its bond to Cl", "sort": "dissociative adsorption", "process": "Steps of this sort occur in chemical vapour and atomic layer deposition. These molecules and this surface are one of many combinations that were calculated for comparison, and need not be a working process.", "equation": "TiCl₄ → TiCl₃* + Cl*", "notation": "A star marks what is bound to the surface.", "surface": "bare Ni(111)", "molecules": ["TiCl₄, titanium tetrachloride"], "series": [{"series": "on several surfaces: TiCl₄ dissociates at its bond to Cl", "what_changes": "the surface", "here": "bare Ni(111)"}, {"series": "on bare Ni(111): TiL₄ dissociates at its bond to L", "what_changes": "the ligand L", "here": "Cl"}], "method": {"slab": "The slab was cut from the bulk crystal, with 4 atomic layers. The lowest 2 are held at the bulk's places. The cell has r²SCAN+rVV10's own lattice constants. For this record DFT relaxed all but the 32 held atoms of the slab's 64 (Ni₆₄), in a periodic cell of 9.80 by 9.80 Å at 120° (0.83 nm²) that is 25 Å high.", "dft": "Plane-wave PAW DFT in our DFT code, with a cutoff of 510 eV (around which the plane waves fade out), a 3×3 mesh of k-points shifted from Γ by 0.5 and 0.5 of a step, Gaussian smearing of 0.2 eV and a dipole correction. Each gas is one molecule in a box, at the same cutoff. Structures were converged on r²SCAN+rVV10's own forces, to 0.03 eV/Å unless a doubt says otherwise, by our optimiser, in which a learned potential only chooses the next point. Each energy is then a single point with a search for lower electronic states, magnetic ones included. That search keeps the metal's magnetic order.", "search": "Paths were searched with the potential PET-MAD (PET-MAD-S 1.6, learned from r²SCAN without spin), with D3(BJ) added. From 6 choices of reacting atoms it relaxed 224 poses with the bonds half made, tried to climb from 32 of them to saddles, and drove the bonds from 20 other starts, and found 34 paths, repeats included. The choices were of these sorts: over one Ni atom; with the molecule's Ti brought to a Ni atom bonded to nine Ni, and its Cl to a Ni atom bonded to nine Ni; with only the ligand brought to a Ni atom bonded to nine Ni. A second learned potential made 191 further searches for saddles and relaxed 200 poses of the adsorbed gas. 8 of the lowest paths were then tried in DFT. The record gives one that runs downhill from the gas if there is one, and otherwise the lowest, preferring those without side reactions. Each saddle has a negative curvature in DFT, and was followed down on both sides. A lower path, or another reaction altogether, may exist. Any barrier between the gas and the path's start wasn't searched for in DFT.", "zero_point_terms": "They are harmonic, from the vibrations of 7 atoms at and around the reacting bonds, with all the others held. Each is for r²SCAN+rVV10's own states, and needn't suit a method whose value is between others.", "warnings": "The optimiser's points go through the program's interface for dynamics, which can warn of a trajectory's energy whenever the search jumps to an unrelated structure. A real change of electronic state at a given structure shows against its single point, and is then listed as a doubt."}, "known_errors": ["This sort of step missed our check against measurements. Against 10 barriers from the gas to the dissociation of H₂, CH₄ and NH₃ on elemental metals, derived from experiments, r²SCAN+rVV10 was off by 0.34 eV on average (55% of their mean size), and too low in 9. Of 24 differences over 0.3 eV between those cases, r²SCAN+rVV10 had the right sign in 24, and was off by 0.26 eV (35%) on average. Most of the references are for a rigid face, where ours relaxes. That of H₂ on Ru is on the way in from the gas, where ours is a later saddle. No precursor was checked.", "In 97 random steps of this kind, searched with one potential, a second search with twice the tries found a path more than 0.1 eV lower, or one with no barrier, in 16, where barriers averaged 0.9 eV. Three slower ones hadn't ended, and neither search can find a mechanism that wasn't among its routes.", "On our structures, mostly of non-metals, VASP's single points repeated 133 of r²SCAN+rVV10's barriers to 0.008 eV on average (1% of their mean size), and 159 reaction energies to 0.012 eV (1%). A finer k-mesh moved such values by under 0.01 eV on average (under 1%), and by 0.17 eV at most.", "Energies are electronic ones, extrapolated to no smearing, with no zero-point, thermal or entropy terms and no spin–orbit coupling. They hold for this slab and coverage, and the slab's size wasn't varied for this case."], "reacting_bonds": {"site_and_mechanism": "with the molecule's Ti brought to a Ni atom bonded to nine Ni, and its Cl to a Ni atom bonded to nine Ni", "bonds_to_break": ["Ti65–Cl67"], "pairs_that_the_search_drew_together": ["Ti65–Ni51", "Cl67–Ni52"]}, "outcome": "One saddle was found on the path.", "values": [{"quantity": "barrier", "definition": "The energy of the saddle less that of the path's start.", "eV": {"r²SCAN+rVV10": 0.19, "rev-vdW-DF2": 0.12, "RPBE": 0.08}, "agreement": "The slab's 2 methods with dispersion span 0.07 eV, or 37% of r²SCAN+rVV10's value.", "zero_point_term_to_add_eV": {"r²SCAN+rVV10": -0.01}}, {"quantity": "saddle's energy from the gas", "definition": "The energy of the saddle less that of the reactants apart. It's negative where the saddle lies below the gas's level.", "eV": {"r²SCAN+rVV10": -2.49, "rev-vdW-DF2": -1.84, "RPBE": 0.09}, "zero_point_term_to_add_eV": {"r²SCAN+rVV10": -0.01}}, {"quantity": "reverse barrier", "definition": "The energy of the saddle less that of the path's end.", "eV": {"r²SCAN+rVV10": 0.26, "rev-vdW-DF2": 0.21, "RPBE": 0.29}, "agreement": "The slab's 2 methods with dispersion span 0.05 eV, or 19% of r²SCAN+rVV10's value.", "zero_point_term_to_add_eV": {"r²SCAN+rVV10": -0.01}}, {"quantity": "adsorption energy", "definition": "The energy of the path's start less that of the reactants apart. It's negative where the gas binds, before it reacts. Only places near the reacting sites were searched.", "eV": {"r²SCAN+rVV10": -2.69, "rev-vdW-DF2": -1.95, "RPBE": 0.01}, "zero_point_term_to_add_eV": {"r²SCAN+rVV10": 0.0}}, {"quantity": "reaction energy", "definition": "The energy of the path's end less that of the reactants apart. It's negative where the step releases energy. The product is the minimum in which this path ends, and may not be the lowest.", "eV": {"r²SCAN+rVV10": -2.76, "rev-vdW-DF2": -2.05, "RPBE": -0.2}, "zero_point_term_to_add_eV": {"r²SCAN+rVV10": 0.0}}], "rate_constants": {"about": "log₁₀ of rates in s⁻¹ over one saddle at one site, by harmonic transition-state theory. Each takes its method's energies, and r²SCAN+rVV10's quantum vibrations of the atoms that the zero-point terms cover, with those under 50 cm⁻¹ raised to that. The spread is that of the methods with dispersion. It isn't the whole error, since tunnelling, other paths, anharmonic motion and the other atoms' entropy are left out. None is given where a barrier is too low for the theory, or from a molecule that the method binds by under 3kT. They haven't been checked against measurements, and aren't rates of growth or etching.", "tables": [{"of": "From the path's start over the saddle. The molecule can desorb instead, so this doesn't rank gases by how readily they react.", "rates": [{"celsius": 100, "log10_per_second": {"r²SCAN+rVV10": 10.3, "rev-vdW-DF2": 11.3, "RPBE": null}, "spread_in_decades": 1.0}, {"celsius": 200, "log10_per_second": {"r²SCAN+rVV10": 10.8, "rev-vdW-DF2": 11.6, "RPBE": null}, "spread_in_decades": 0.8}, {"celsius": 300, "log10_per_second": {"r²SCAN+rVV10": 11.2, "rev-vdW-DF2": 11.8, "RPBE": null}, "spread_in_decades": 0.6}, {"celsius": 400, "log10_per_second": {"r²SCAN+rVV10": 11.4, "rev-vdW-DF2": 12.0, "RPBE": null}, "spread_in_decades": 0.6}]}, {"of": "Backwards from the path's end over the saddle.", "rates": [{"celsius": 100, "log10_per_second": {"r²SCAN+rVV10": 8.9, "rev-vdW-DF2": 9.6, "RPBE": 8.5}, "spread_in_decades": 0.7}, {"celsius": 200, "log10_per_second": {"r²SCAN+rVV10": 9.6, "rev-vdW-DF2": 10.2, "RPBE": 9.3}, "spread_in_decades": 0.6}, {"celsius": 300, "log10_per_second": {"r²SCAN+rVV10": 10.1, "rev-vdW-DF2": 10.6, "RPBE": 9.9}, "spread_in_decades": 0.5}, {"celsius": 400, "log10_per_second": {"r²SCAN+rVV10": 10.4, "rev-vdW-DF2": 10.8, "RPBE": 10.2}, "spread_in_decades": 0.4}]}]}, "notes": ["A separate search over sites and conformers found no product of this equation alone that lies more than 0.05 eV below this path's.", "In the potential, 1 of the 34 paths that were found reached the product with no saddle."], "states": {"about": "All of these are r²SCAN+rVV10's, unless a key names another method. An atom's number is its place in the cell, and a bonded neighbour is any atom within about 1.3 times the sum of the covalent radii, which at a saddle can be a mere contact. Energies count from the surface before the step, with any arriving gas far away. An imaginary wavenumber is from DFT's curvature along a direction that the optimiser's model gave, so its size is a lower limit. Atoms' moments are Hirshfeld's. Where a molecule has no bound empty level, its LUMO is a state of its box. A d band's centre is taken from 10 eV below the Fermi level to 5 eV above. The dipole is the whole cell's, and is positive where its positive end is on top.", "in_order": [{"state": "the surface before the step", "is": "a minimum", "bonded_neighbours_Å": {"Ni51": "9 Ni at 2.44 to 2.45", "Ni52": "9 Ni at 2.44 to 2.45"}, "bader_charges_e": {"Ni51": -0.03, "Ni52": -0.03}, "moments_muB": {"cell": 50.64, "Ni51": 0.81, "Ni52": 0.81}, "work_function_eV": 4.99, "d_band_centres_from_the_fermi_level_eV": {"Ni51": -1.93, "Ni52": -1.93}, "cell's_moment_by_method_muB": {"r²SCAN+rVV10": 50.6, "rev-vdW-DF2": 41.1, "RPBE": 41.9}, "dipole_e_Å": 0.0}, {"state": "the arriving gas", "is": "a molecule of TiCl₄", "lengths_Å": {"Ti65–Cl67": 2.17}, "bonded_neighbours_Å": {"Ti65": "Cl69 2.17, Cl67 2.17, Cl68 2.17, Cl66 2.17", "Cl67": "Ti65 2.17"}, "bader_charges_e": {"Ti65": 2.03, "Cl67": -0.51}, "homo_lumo_gap_eV": {"r²SCAN+rVV10": 4.07}}, {"state": "the path's start", "is": "a minimum", "energy_eV": -2.69, "lengths_Å": {"Ti65–Cl67": 2.36, "Ti65–Ni51": 3.09, "Cl67–Ni52": 3.55}, "bonded_neighbours_Å": {"Ni51": "9 Ni at 2.43 to 2.51, Cl66 2.44, Ti65 3.09", "Ni52": "9 Ni at 2.40 to 2.46", "Ti65": "Ni62 2.10, Ni63 3.04, Ni61 3.04, Ni50 3.09, Ni51 3.09, Cl69 2.36, Cl67 2.36, Cl68 2.43, Cl66 2.44", "Cl67": "Ni63 2.35, Ti65 2.36"}, "bader_charges_e": {"Ni51": 0.1, "Ni52": 0.0, "Ti65": 1.72, "Cl67": -0.6, "sum over the atoms from the gas": -0.67}, "moments_muB": {"cell": 49.61, "Ni51": 0.76, "Ni52": 0.83, "Ti65": -0.13, "Cl67": 0.02}, "work_function_eV": 4.85, "dipole_e_Å": 0.06, "other_bonds_since_the_reactants": "Ni50–Ti65, Ni50–Cl66, Ni51–Cl66, Ni57–Cl68, Ni58–Cl68, Ni61–Ti65, Ni61–Cl69, Ni62–Ti65 and 2 more formed"}, {"state": "the saddle", "is": "a saddle", "energy_eV": -2.49, "lengths_Å": {"Ti65–Cl67": 2.7, "Ti65–Ni51": 2.86, "Cl67–Ni52": 2.6}, "imaginary_wavenumber_per_cm": 68, "bonded_neighbours_Å": {"Ni51": "Cl66 2.37, 9 Ni at 2.43 to 2.51, Ti65 2.86", "Ni52": "9 Ni at 2.42 to 2.49, Cl67 2.60", "Ti65": "Ni62 2.15, Ni63 2.68, Ni51 2.86, Ni58 2.94, Cl68 2.34, Cl66 2.36, Cl69 2.39, Cl67 2.70", "Cl67": "Ni63 2.26, Ni52 2.60, Ti65 2.70"}, "bader_charges_e": {"Ni51": 0.09, "Ni52": 0.09, "Ti65": 1.7, "Cl67": -0.58, "sum over the atoms from the gas": -0.67}, "moments_muB": {"cell": 49.49, "Ni51": 0.73, "Ni52": 0.83, "Ti65": -0.23, "Cl67": 0.04}, "work_function_eV": 4.92, "dipole_e_Å": 0.03, "other_bonds_since_the_reactants": "Ni51–Cl66, Ni58–Ti65, Ni58–Cl68, Ni61–Cl69, Ni62–Ti65, Ni63–Ti65 and Ni63–Cl67 formed"}, {"state": "the path's end", "is": "a minimum", "energy_eV": -2.76, "lengths_Å": {"Ti65–Cl67": 3.92, "Ti65–Ni51": 3.12, "Cl67–Ni52": 2.31}, "bonded_neighbours_Å": {"Ni51": "9 Ni at 2.43 to 2.54, Cl66 2.48", "Ni52": "Cl67 2.31, 9 Ni at 2.41 to 2.52", "Ti65": "Ni62 2.11, Ni61 2.98, Ni58 3.08, Cl66 2.29, Cl68 2.29, Cl69 2.29", "Cl67": "Ni64 2.26, Ni52 2.31, Ni63 2.33"}, "bader_charges_e": {"Ni51": 0.13, "Ni52": 0.13, "Ti65": 1.73, "Cl67": -0.52, "sum over the atoms from the gas": -0.57}, "moments_muB": {"cell": 49.57, "Ni51": 0.81, "Ni52": 0.76, "Ti65": -0.11, "Cl67": 0.07}, "work_function_eV": 4.86, "dipole_e_Å": 0.06, "other_bonds_since_the_reactants": "Ni51–Cl66, Ni58–Ti65, Ni58–Cl68, Ni61–Ti65, Ni61–Cl69, Ni62–Ti65, Ni63–Cl67 and Ni64–Cl67 formed"}]}, "structures": {"about": "Positions in Å of the reacting groups and the atoms that hold them, with the vacuum along +z. The slab is periodic in its plane, so two bonded atoms may be printed a cell apart. The minima and saddles are r²SCAN+rVV10's.", "the path's start": "Ni50 3.70 -0.70 12.02; Ni51 2.47 1.43 12.02; Ni52 1.23 3.54 11.98; Ni57 -0.02 -2.86 12.03; Ni58 -1.25 -0.72 12.03; Ni61 2.46 -2.85 12.13; Ni62 1.23 -0.71 11.81; Ni63 0.00 1.42 12.12; Ni64 -1.22 3.53 11.97; Ti65 1.25 -0.70 13.91; Cl66 3.36 0.52 14.10; Cl67 0.09 1.28 14.47; Cl68 -0.84 -1.91 14.12; Cl69 2.40 -2.68 14.47", "the saddle": "Ni50 3.71 -0.71 11.97; Ni51 2.51 1.41 12.05; Ni52 1.24 3.54 12.02; Ni57 -0.01 -2.85 11.96; Ni58 -1.24 -0.73 12.11; Ni61 2.43 -2.81 12.12; Ni62 1.23 -0.72 11.84; Ni63 0.00 1.41 11.99; Ni64 -1.25 3.55 12.00; Ti65 1.01 -0.16 13.91; Cl66 3.05 0.97 14.32; Cl67 0.08 2.37 14.03; Cl68 -1.17 -0.78 14.47; Cl69 1.97 -2.29 14.40", "the path's end": "Ni50 3.71 -0.71 11.96; Ni51 2.50 1.39 12.10; Ni52 1.26 3.56 12.02; Ni57 -0.01 -2.86 11.94; Ni58 -1.22 -0.72 12.12; Ni61 2.45 -2.83 12.12; Ni62 1.23 -0.72 11.84; Ni63 0.00 1.39 12.02; Ni64 -1.26 3.55 11.99; Ti65 1.26 -0.80 13.95; Cl66 2.65 0.93 14.53; Cl67 -0.07 2.89 13.79; Cl68 -0.94 -0.76 14.57; Cl69 2.29 -2.76 14.52"}, "run_times": ["search for the step's paths with the learned potential PET-MAD and D3(BJ) (69 atoms): 2,315 s on 16 vCPUs (AMD EPYC).", "first guesses at the step's saddles with the learned potential PET-MAD and D3(BJ) (69 atoms): 417 s on 16 vCPUs (AMD EPYC).", "searches for saddles and their ends with a learned potential, and not DFT, 3 runs (69 atoms): 22 to 95 s each on one shared H100.", "turning groups about their bonds, with no energies: 3 s on 4 vCPUs (Intel Xeon).", "relaxations with a learned potential, and not DFT, 2 runs (69 atoms): 39 to 54 s each on one shared H100.", "checks of the proposed structures with the learned potential PET-MAD and D3(BJ), 2 runs (69 atoms): 15 to 42 s each on 8 vCPUs (Intel Xeon).", "r²SCAN+rVV10 relaxation in our DFT code, with the learned potential PET-MAD choosing the steps, 9 runs (64 to 69 atoms): 522 to 1,480 s each on 16 vCPUs (AMD EPYC).", "r²SCAN+rVV10 single point in our DFT code, with a search for lower electronic states, 12 runs (64 to 69 atoms): 493 to 1,640 s each on 16 vCPUs (AMD EPYC, AMD EPYC 9755, Intel Xeon, Intel Xeon 6975P-C, Intel Xeon Platinum 8488C).", "r²SCAN+rVV10 relaxation of a molecule in our DFT code, with the learned potential PET-MAD choosing the steps (5 atoms): 15 s on 8 vCPUs (AMD EPYC).", "r²SCAN+rVV10 single point of a molecule in our DFT code, with a search for lower electronic states (5 atoms): 28 s on 8 vCPUs (AMD EPYC).", "r²SCAN+rVV10 search for saddles and their ends in our DFT code, with the learned potential PET-MAD choosing the steps, 7 runs (69 atoms): 2,191 to 56,943 s each on 16 vCPUs (AMD EPYC, Intel Xeon).", "search for the lowest product with the learned potential PET-MAD and D3(BJ) (69 atoms): 250 s on 16 vCPUs (AMD EPYC).", "rev-vdW-DF2 single point of a molecule in our DFT code, with a search for lower electronic states (5 atoms): 15 s on 8 vCPUs (AMD EPYC).", "RPBE single point of a molecule in our DFT code, with a search for lower electronic states (5 atoms): 8 s on 8 vCPUs (AMD EPYC).", "rev-vdW-DF2 single point in our DFT code, with a search for lower electronic states (64 atoms): 284 s on 16 vCPUs (Intel Xeon).", "RPBE single point in our DFT code, with a search for lower electronic states (64 atoms): 160 s on 16 vCPUs (Intel Xeon).", "rev-vdW-DF2 single points on 3 structures in our DFT code, with a search for lower electronic states (69 atoms): 858 s on 16 vCPUs (Intel Xeon).", "RPBE single points on 3 structures in our DFT code, with a search for lower electronic states (69 atoms): 801 s on 16 vCPUs (Intel Xeon).", "r²SCAN+rVV10 force constants by finite differences in our DFT code, 4 runs (64 to 69 atoms): 1,017 to 8,105 s each on 16 vCPUs (AMD EPYC, Intel Xeon).", "r²SCAN+rVV10 force constants by finite differences in our DFT code (5 atoms): 82 s on 8 vCPUs (AMD EPYC)."]}